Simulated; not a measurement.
{"formula": "Ti2CoPdCu2Al2", "space_group": "P-4m2", "property": "plasma frequency and Fermi velocity", "method": {"name": "r²SCAN", "program": "The DFT code and BoltzTraP2 26.3.1", "known_error": "In our tests on 28 metals, its plasma frequencies missed the measured ones by 13% in the median and were mostly too high, most of all in the magnets Fe and FeSn, at 1.7 and 2.6 times the measured."}, "notes": ["BoltzTraP2 interpolated the bands from 1129 irreducible k-points. The sums over the Fermi surface are at 300 K, without spin–orbit coupling, averaged over magnetic domains. The plasma frequency is Drude's, unscreened. All electrons are taken to have one mean free path λ, which isn't calculated. Correlations that make electrons heavier are left out.", "These are the figures of the magnetic order that is given, and can change much with that order.", "The remaining notes are on the crystal's structure and ground state.", "r²SCAN puts the magnetic metals Cr, Fe and Co too low in energy beside many of their compounds, so one that has been made can seem unstable, most of all where that element is among its competing phases.", "r²SCAN can give a metal moments that are too large, or that the real one lacks, and can choose the wrong order."], "values": {"plasma_frequency_eV": 2.18, "rms_fermi_velocity_1e5_m_per_s": 2.37, "resistivity_times_mean_free_path_1e-16_ohm_m2": 28.3, "lowest_plasma_frequency_eV": 2.1, "highest_plasma_frequency_eV": 2.34, "resistivity_times_mean_free_path_along_best_axis_1e-16_ohm_m2": 25.1, "resistivity_times_mean_free_path_along_worst_axis_1e-16_ohm_m2": 30.2}, "structure": {"cell": {"a": 4.23, "c": 6.082}, "sites": [["Ti", "2g", 0, 0.5, 0.2366], ["Co", "1a", 0, 0, 0], ["Pd", "1c", 0.5, 0.5, 0.5], ["Cu", "1b", 0.5, 0.5, 0], ["Cu", "1d", 0, 0, 0.5], ["Al", "2g", 0, 0.5, 0.7573]], "relaxed_in": "r²SCAN", "starting_structure": "a calculated one from the Open Quantum Materials Database"}, "ground_state": {"method": "r²SCAN", "program": "dft", "energy_above_hull_meV_per_atom": 19, "magnetic_order": "antiferromagnetic"}, "notes_on_the_results": {"notes": ["The plasma frequency is 2.10 eV in the ab plane and 2.34 along c, with a root mean square of 2.18. On their own k-mesh, these sums have 0.44 states per eV and atom at the Fermi level.", "The resistivity times λ is 30.2 × 10⁻¹⁶ Ω m² in the ab plane and 25.1 along c, with a harmonic mean of 28.3."]}, "run_times": {"this_property": ["r²SCAN single point with band energies, 10 runs (16 atoms, 384 k-points, spin-polarised): from 53 s (bands at 72 k-points) to 97 s (bands at 320 k-points) on 16 vCPUs (AMD EPYC), summing to 13 min.", "BoltzTraP2, band interpolation and Boltzmann transport, 4 runs (16 atoms, 14 bands): from 5 s (168 irreducible k-points) to 15 s (1,129 irreducible k-points) on 4 vCPUs (AMD EPYC), summing to 31 s.", "Together these used 3.5 vCPU-hours."]}}